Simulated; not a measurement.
{"material": "W(110) on Co-ended CoSi(111) (FeSi structure)", "family": "metal films on silicides and a germanide", "design": {"metal": "W(110)", "substrate": "CoSi(111):Co"}, "interface": "W(110) on Co-ended CoSi(111) (FeSi structure)", "metal_structure": "bcc", "model": "A clean film on a clean face, at 0 K. It is strained to a common cell with at least six of its atoms to a layer, and never to a smaller one or a multiple of that, even where the two lattices match, so it usually meets the face at many different sites. The work of adhesion is the work to part them, or twice the metal's surface energy if that is less. The contact angle follows from it by the Young–Dupré equation.", "method": "r²SCAN+rVV10 with PAW at 450 eV, in the DFT code. The learned potential PET-MAD searched for the face's reconstruction and the film's placing, and DFT relaxed the lowest that it found, with the ceramic's lower half held and the film's outer layers rigid. There is no dipole correction. Each material's crystal and surface energy, and an insulator's band edges, were calculated once beforehand, and aren't among this design's timed runs.", "check_against_measurements": {"summary": "No measurement of wetting was found for these crystals, so the values are unchecked. On insulating oxides and halides, the same method's changes were 0.73 J/m² off, against 0.84 for predicting none.", "properties": {}}, "warnings": ["This face's ending names its highest atoms, or an ionic crystal's highest cation, which needn't make up its whole outer plane."], "work_of_adhesion_J_per_m2": 4.57, "work_to_part_J_per_m2": 4.57, "work_to_part_before_sides_relax_J_per_m2": 5.0, "work_to_part_by_PET_MAD_J_per_m2": 3.87, "given_back_as_sides_relax_J_per_m2": {"film": 0.22, "ceramic": 0.21}, "contact_angle_degrees": 80, "metal_surface_energy_J_per_m2": 3.91, "ceramic_surface_energy_mean_of_both_faces_J_per_m2": 2.83, "first_layer_above_highest_ceramic_atom_angstrom": 1.74, "first_layer_to_nearest_ceramic_atom": {"W–Co": {"least_angstrom": 2.33, "mean_angstrom": 2.79, "film_atoms": 14, "film_atoms_near_the_least": 7, "near_means_within_angstrom": 0.35}, "W–Si": {"least_angstrom": 2.44, "mean_angstrom": 2.6, "film_atoms": 14, "film_atoms_near_the_least": 14, "near_means_within_angstrom": 0.35}}, "in_the_top_angstrom_of_a_cell_of_the_bare_face": "1 Co and 3 Si", "area_angstrom2": 99.5, "film_principal_strains": [0.0594, -0.0508], "angle_as_laid_between_film_shortest_in_plane_bond_and_face_shortest_repeat_degrees": 0.0, "k_mesh": [4, 2, 1], "crystals": ["CoSi is indexed in P213, with a = 4.376 Å, as DFT relaxed it. It started from the Crystallography Open Database's entry 1010036, which PET-MAD relaxed first."], "structure_relaxed_by_PET_MAD": {"cell_angstrom": [[6.188, 0.0, 0.0], [3.094, 16.077, 0.0], [0.0, 0.0, 29.075]], "elements": ["Co", "Co", "Co", "Si", "Si", "Si", "Si", "Si", "Si", "Si", "Si", "Si", "Co", "Co", "Co", "Co", "Co", "Co", "Co", "Co", "Co", "Si", "Si", "Si", "Co", "Co", "Co", "Si", "Si", "Si", "Si", "Si", "Si", "Si", "Si", "Si", "Co", "Co", "Co", "Co", "Co", "Co", "Co", "Co", "Co", "Si", "Si", "Si", "Co", "Co", "Co", "Si", "Si", "Si", "Si", "Si", "Si", "Si", "Si", "Si", "Co", "Co", "Co", "Co", "Co", "Co", "Co", "Co", "Co", "Si", "Si", "Si", "Co", "Co", "Co", "Si", "Si", "Si", "Si", "Si", "Si", "Si", "Si", "Si", "Co", "Co", "Co", "Co", "Co", "Co", "Co", "Co", "Co", "Si", "Si", "Si", "W", "W", "W", "W", "W", "W", "W", "W", "W", "W", "W", "W", "W", "W", "W", "W", "W", "W", "W", "W", "W", "W", "W", "W", "W", "W", "W", "W", "W", "W", "W", "W", "W", "W", "W", "W", "W", "W", "W", "W", "W", "W", "W", "W", "W", "W", "W", "W", "W", "W", "W", "W", "W", "W", "W", "W"], "positions_angstrom": [[3.12, 12.494, 15.064], [3.093, 1.798, 15.1], [5.973, 7.195, 15.111], [6.747, 15.715, 14.735], [6.839, 5.038, 14.748], [3.876, 10.438, 14.675], [7.153, 13.093, 14.686], [0.969, 2.175, 14.492], [3.919, 7.897, 14.619], [4.732, 14.083, 14.805], [4.745, 3.37, 14.771], [7.629, 8.724, 14.717], [8.652, 14.709, 13.937], [2.426, 3.962, 13.889], [5.566, 9.324, 13.764], [5.324, 12.006, 13.827], [5.248, 1.232, 13.839], [2.144, 6.636, 13.957], [7.76, 10.832, 13.998], [1.579, 0.091, 13.81], [4.602, 5.467, 13.953], [3.114, 12.516, 12.941], [3.096, 1.791, 12.939], [6.169, 7.135, 12.965], [6.211, 14.289, 12.78], [6.188, 3.556, 12.793], [3.08, 8.948, 12.762], [6.788, 12.161, 12.128], [0.569, 1.432, 12.083], [3.648, 6.79, 12.166], [4.067, 14.834, 12.108], [4.049, 4.139, 12.157], [7.161, 9.505, 12.115], [7.741, 15.848, 12.12], [1.534, 5.134, 12.134], [4.641, 10.506, 12.073], [2.431, 11.091, 11.315], [2.438, 0.364, 11.292], [5.511, 5.729, 11.324], [8.392, 13.787, 11.311], [2.195, 3.076, 11.306], [5.29, 8.421, 11.294], [4.662, 12.649, 11.291], [4.65, 1.926, 11.298], [1.551, 7.265, 11.32], [6.194, 14.292, 10.482], [6.184, 3.58, 10.487], [3.093, 8.923, 10.477], [0.0, 0.0, 10.261], [3.094, 5.359, 10.261], [6.188, 10.718, 10.261], [3.678, 13.972, 9.543], [3.678, 3.254, 9.543], [6.772, 8.613, 9.543], [4.073, 11.265, 9.544], [4.073, 0.547, 9.544], [7.167, 5.906, 9.544], [7.72, 12.276, 9.543], [1.531, 1.558, 9.543], [4.626, 6.917, 9.543], [5.518, 12.905, 8.772], [5.518, 2.187, 8.772], [2.424, 7.546, 8.772], [5.324, 15.564, 8.772], [5.324, 4.846, 8.772], [2.23, 10.205, 8.772], [7.724, 14.403, 8.772], [1.536, 3.684, 8.772], [4.63, 9.044, 8.772], [3.095, 16.077, 8.02], [3.095, 5.359, 8.02], [6.189, 10.718, 8.02], [3.094, 12.504, 7.8], [3.094, 1.786, 7.8], [6.189, 7.145, 7.8], [6.739, 15.745, 6.868], [6.739, 5.026, 6.868], [3.645, 10.386, 6.868], [7.172, 13.087, 6.869], [0.984, 2.369, 6.869], [4.078, 7.728, 6.869], [4.654, 14.041, 6.868], [4.654, 3.323, 6.868], [7.748, 8.682, 6.868], [8.675, 14.681, 6.369], [2.487, 3.963, 6.369], [5.581, 9.322, 6.369], [5.283, 11.942, 6.369], [5.283, 1.224, 6.369], [2.189, 6.583, 6.369], [7.701, 10.891, 6.368], [1.513, 0.172, 6.368], [4.607, 5.532, 6.368], [3.095, 12.504, 5.5], [3.095, 1.786, 5.5], [6.189, 7.145, 5.5], [10.499, 23.4, 16.977], [12.118, 25.656, 16.816], [10.041, 18.892, 16.851], [11.779, 21.159, 16.77], [13.524, 23.383, 16.998], [9.037, 25.711, 16.659], [7.71, 11.937, 16.923], [9.444, 14.277, 16.92], [11.198, 16.457, 16.799], [13.118, 18.896, 17.088], [8.613, 21.108, 16.867], [10.872, 11.949, 16.869], [12.565, 14.202, 16.936], [8.17, 16.561, 16.757], [8.879, 23.432, 19.109], [10.611, 25.721, 19.085], [8.448, 18.839, 19.154], [10.211, 21.138, 19.089], [11.964, 23.435, 19.152], [13.734, 25.732, 19.055], [6.191, 11.928, 19.113], [7.966, 14.248, 19.114], [9.734, 16.545, 19.076], [11.51, 18.832, 19.126], [13.286, 21.138, 19.132], [9.291, 11.921, 19.069], [11.041, 14.236, 19.114], [12.825, 16.534, 19.056], [10.404, 23.428, 21.34], [12.172, 25.725, 21.34], [9.962, 18.835, 21.34], [11.73, 21.132, 21.34], [13.498, 23.428, 21.34], [9.077, 25.725, 21.34], [7.751, 11.945, 21.34], [9.52, 14.241, 21.34], [11.288, 16.538, 21.34], [13.056, 18.835, 21.34], [8.635, 21.132, 21.34], [10.846, 11.945, 21.34], [12.614, 14.241, 21.34], [8.193, 16.538, 21.34], [8.856, 23.428, 23.575], [10.624, 25.725, 23.575], [8.414, 18.835, 23.575], [10.182, 21.132, 23.575], [11.95, 23.428, 23.575], [13.718, 25.725, 23.575], [6.204, 11.945, 23.575], [7.972, 14.241, 23.575], [9.74, 16.538, 23.575], [11.508, 18.835, 23.575], [13.276, 21.132, 23.575], [9.298, 11.945, 23.575], [11.066, 14.241, 23.575], [12.834, 16.538, 23.575]]}, "structure_relaxed_by_DFT": {"cell_angstrom": [[6.188, 0.0, 0.0], [3.094, 16.077, 0.0], [0.0, 0.0, 29.075]], "elements": ["Co", "Co", "Co", "Si", "Si", "Si", "Si", "Si", "Si", "Si", "Si", "Si", "Co", "Co", "Co", "Co", "Co", "Co", "Co", "Co", "Co", "Si", "Si", "Si", "Co", "Co", "Co", "Si", "Si", "Si", "Si", "Si", "Si", "Si", "Si", "Si", "Co", "Co", "Co", "Co", "Co", "Co", "Co", "Co", "Co", "Si", "Si", "Si", "Co", "Co", "Co", "Si", "Si", "Si", "Si", "Si", "Si", "Si", "Si", "Si", "Co", "Co", "Co", "Co", "Co", "Co", "Co", "Co", "Co", "Si", "Si", "Si", "Co", "Co", "Co", "Si", "Si", "Si", "Si", "Si", "Si", "Si", "Si", "Si", "Co", "Co", "Co", "Co", "Co", "Co", "Co", "Co", "Co", "Si", "Si", "Si", "W", "W", "W", "W", "W", "W", "W", "W", "W", "W", "W", "W", "W", "W", "W", "W", "W", "W", "W", "W", "W", "W", "W", "W", "W", "W", "W", "W", "W", "W", "W", "W", "W", "W", "W", "W", "W", "W", "W", "W", "W", "W", "W", "W", "W", "W", "W", "W", "W", "W", "W", "W", "W", "W", "W", "W"], "positions_angstrom": [[3.09, 12.495, 15.053], [3.107, 1.777, 15.056], [5.968, 7.19, 15.092], [6.739, 15.694, 14.727], [6.837, 5.025, 14.753], [3.889, 10.438, 14.67], [7.142, 13.106, 14.648], [0.98, 2.174, 14.489], [3.933, 7.875, 14.56], [4.709, 14.084, 14.781], [4.724, 3.387, 14.73], [7.64, 8.714, 14.691], [8.665, 14.715, 13.939], [2.44, 3.976, 13.88], [5.576, 9.313, 13.769], [5.302, 12.0, 13.839], [5.246, 1.224, 13.858], [2.136, 6.606, 13.983], [7.763, 10.83, 14.008], [1.573, 0.097, 13.798], [4.587, 5.498, 13.935], [3.117, 12.514, 12.927], [3.09, 1.779, 12.908], [6.183, 7.126, 12.946], [6.214, 14.287, 12.797], [6.193, 3.556, 12.816], [3.091, 8.962, 12.77], [6.778, 12.15, 12.127], [0.569, 1.431, 12.078], [3.647, 6.787, 12.15], [4.067, 14.84, 12.092], [4.058, 4.141, 12.138], [7.168, 9.505, 12.107], [7.746, 15.848, 12.117], [1.54, 5.133, 12.125], [4.65, 10.509, 12.066], [2.438, 11.089, 11.309], [2.445, 0.353, 11.274], [5.523, 5.724, 11.312], [8.381, 13.782, 11.306], [2.188, 3.074, 11.296], [5.285, 8.419, 11.29], [4.664, 12.662, 11.284], [4.657, 1.936, 11.289], [1.558, 7.276, 11.308], [6.195, 14.289, 10.492], [6.185, 3.581, 10.501], [3.094, 8.922, 10.486], [0.0, 0.0, 10.261], [3.094, 5.359, 10.261], [6.188, 10.718, 10.261], [3.678, 13.972, 9.543], [3.678, 3.254, 9.543], [6.772, 8.613, 9.543], [4.073, 11.265, 9.544], [4.073, 0.547, 9.544], [7.167, 5.906, 9.544], [7.72, 12.276, 9.543], [1.531, 1.558, 9.543], [4.626, 6.917, 9.543], [5.518, 12.905, 8.772], [5.518, 2.187, 8.772], [2.424, 7.546, 8.772], [5.324, 15.564, 8.772], [5.324, 4.846, 8.772], [2.23, 10.205, 8.772], [7.724, 14.403, 8.772], [1.536, 3.684, 8.772], [4.63, 9.044, 8.772], [3.095, 16.077, 8.02], [3.095, 5.359, 8.02], [6.189, 10.718, 8.02], [3.094, 12.504, 7.8], [3.094, 1.786, 7.8], [6.189, 7.145, 7.8], [6.739, 15.745, 6.868], [6.739, 5.026, 6.868], [3.645, 10.386, 6.868], [7.172, 13.087, 6.869], [0.984, 2.369, 6.869], [4.078, 7.728, 6.869], [4.654, 14.041, 6.868], [4.654, 3.323, 6.868], [7.748, 8.682, 6.868], [8.675, 14.681, 6.369], [2.487, 3.963, 6.369], [5.581, 9.322, 6.369], [5.283, 11.942, 6.369], [5.283, 1.224, 6.369], [2.189, 6.583, 6.369], [7.701, 10.891, 6.368], [1.513, 0.172, 6.368], [4.607, 5.532, 6.368], [3.095, 12.504, 5.5], [3.095, 1.786, 5.5], [6.189, 7.145, 5.5], [10.495, 23.408, 16.932], [12.126, 25.67, 16.797], [9.999, 18.881, 16.835], [11.774, 21.151, 16.752], [13.494, 23.381, 16.939], [9.059, 25.725, 16.627], [7.697, 11.921, 16.87], [9.46, 14.276, 16.889], [11.197, 16.482, 16.774], [13.096, 18.881, 17.026], [8.593, 21.11, 16.84], [10.866, 11.95, 16.83], [12.564, 14.197, 16.884], [8.191, 16.572, 16.726], [8.866, 23.433, 19.051], [10.603, 25.723, 19.04], [8.428, 18.845, 19.1], [10.194, 21.138, 19.047], [11.951, 23.437, 19.106], [13.726, 25.733, 19.012], [6.181, 11.928, 19.069], [7.961, 14.251, 19.061], [9.724, 16.541, 19.042], [11.496, 18.829, 19.076], [13.27, 21.144, 19.09], [9.284, 11.924, 19.03], [11.036, 14.238, 19.07], [12.816, 16.532, 19.02], [10.396, 23.429, 21.29], [12.164, 25.726, 21.29], [9.954, 18.836, 21.29], [11.722, 21.132, 21.29], [13.49, 23.429, 21.29], [9.069, 25.726, 21.29], [7.743, 11.945, 21.29], [9.512, 14.242, 21.29], [11.28, 16.539, 21.29], [13.048, 18.836, 21.29], [8.627, 21.132, 21.29], [10.838, 11.945, 21.29], [12.606, 14.242, 21.29], [8.185, 16.539, 21.29], [8.848, 23.429, 23.525], [10.616, 25.726, 23.525], [8.406, 18.836, 23.525], [10.174, 21.132, 23.525], [11.942, 23.429, 23.525], [13.71, 25.726, 23.525], [6.196, 11.946, 23.525], [7.964, 14.242, 23.525], [9.732, 16.539, 23.525], [11.5, 18.836, 23.525], [13.268, 21.132, 23.525], [9.29, 11.946, 23.525], [11.058, 14.242, 23.525], [12.826, 16.539, 23.525]]}, "run_times": ["search of a film's placings with PET-MAD (152 atoms): 110 s on 16 vCPUs (Intel Xeon).", "r²SCAN+rVV10 relaxation of a slab, 5 runs (56 to 152 atoms): 28 to 426 s each on 16 vCPUs (AMD EPYC)."]}